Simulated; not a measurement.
{"formula": "RhSbO4", "space_group": "I4_1md", "property": "lattice thermal conductivity", "of": {"temperature_K": 300}, "method": {"name": "the phonons' Boltzmann equation by relaxation times, with three-phonon and isotope scattering, and wave-like tunnelling between branches, on forces from r²SCAN", "program": "The DFT code and phono3py 4.13, with our own scripts for the force constants", "known_error": "In our tests near 300 K, some in PBEsol, crystals that were too anharmonic for this method or had imaginary modes came out at 0.3 to 4 times the measured value."}, "notes": ["The crystal is taken as perfectly ordered, and any mixing of its elements on one kind of site, as in a solid solution, would usually lower the conductivity, and greatly if their masses differ widely.", "An element's sites are numbered in the order in which the structure lists them.", "Wavevectors q are in the reciprocal axes of the conventional cell.", "The values leave out spin–orbit coupling."], "caution": "Some of these results are doubtful; see the notes after them.", "structure": {"cell": {"a": 6.553, "c": 6.245}, "sites": [["Rh", "4a", 0, 0, 0], ["Sb", "4a", 0, 0, 0.4926], ["O", "8b", 0, 0.192, 0.7406], ["O", "8b", 0, 0.1924, 0.2511]], "relaxed_in": "r²SCAN", "starting_structure": "a calculated one from the Materials Project"}, "values": {"conductivity_W_per_m_K": null}, "ground_state": {"method": "r²SCAN", "program": "dft", "energy_above_hull_meV_per_atom": 0, "magnetic_order": "none"}, "notes_on_the_results": {"notes": ["The conductivity isn't settled, since the fitted force constants give imaginary phonons, among them a long sound wave of 10i cm⁻¹ at q = (1/7, 0, 0) (in the Brillouin zone of I4_1md), moving the atoms mostly perpendicular to c, with 35% of its kinetic energy on Sb, 34% on O (20% on O2 and 14% on O1) and 31% on Rh, which may be the fit's error or a real instability.", "With the imaginary modes simply left out, phono3py gives 25 W/(m K) at 300 K, as a mean over directions, with principal values from 21 to 33. That is by relaxation times and tunnelling, and without four-phonon scattering. It may be far off, and counts as no value. In our test in DFT, five real crystals with modes of up to 110i cm⁻¹ came out at 0.3 to 1.9 times their measured conductivities.", "A separate calculation of its harmonic spectrum, by frozen waves, found no imaginary mode at its own wavevectors.", "The remaining notes are on the crystal's structure and ground state.", "An estimate puts this formula's other structure higher. It rests on a stored DFT result in the DFT code's r²SCAN+D4, shifted by a fit to the scale of the DFT code's r²SCAN. Only the shift depends on a structure that a learned potential relaxed.", "In our tests on compounds of Rh, Ir, Pd, Pt or Au with oxygen or a halogen, so narrow a gap in r²SCAN was typically 45 to 65% narrower than HSE06's, which may itself be too wide."]}, "run_times": {"this_property": ["Drawing of randomly displaced supercells: 2 s on 4 vCPUs (Intel Xeon).", "r²SCAN single point, 86 runs: from 7 s (48 atoms, 12 k-points) to 32 s (60 atoms, 36 k-points) on 16 vCPUs (AMD EPYC), summing to 17 min.", "r²SCAN single point, 36 runs: from 15 s (36 atoms, 12 k-points) to 24 s (36 atoms, 18 k-points) on 4 vCPUs, summing to 11 min.", "r²SCAN DFPT permittivity and Born charges with their ground state (12 atoms, 192 k-points, further k-points of its own for the field's response): 26 s on 16 vCPUs (AMD EPYC).", "phono3py, harmonic phonons, after a fit of force constants to given forces (12 atoms, 686 q-points): 51 s on 16 vCPUs (AMD EPYC).", "phono3py, phonon Boltzmann transport by relaxation times with three-phonon scattering, after a fit of force constants to given forces (12 atoms, 686 q-points): 84 s on 16 vCPUs (Intel Xeon).", "Together these used 6.1 vCPU-hours."]}}